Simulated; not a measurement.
{"formula": "Cs2AlP3O10", "space_group": "P2_1/c", "property": "lattice thermal conductivity", "of": {"temperature_K": 600}, "method": {"name": "the phonons' Boltzmann equation with three-phonon, four-phonon and isotope scattering, and wave-like tunnelling between branches, on forces from r²SCAN", "program": "The DFT code, phono3py 4.13 and FourPhonon 1.3, with our own scripts for the force constants", "known_error": "In our test of r²SCAN near 300 K on 7 crystals with such strongly damped phonons, it was typically a factor of 1.4 from the measured value, and mostly too low."}, "notes": ["The conductivity is a mean over directions, for the perfect lattice as it is at 0 K, whether or not that survives to this temperature.", "The force constants were fitted to the forces in 70 randomly displaced supercells, with Born charges found by perturbation theory with r²SCAN.", "The strongest bonds set the cubic forces' share, which says little of a loosely held atom.", "The carriers' medians are weighted by the heat that each mode carries, and that of the free path needn't be the product of the other two. These medians follow whichever modes still carry the heat, so more scattering can raise them.", "Branches are counted from the lowest at each wavevector.", "The phonons' mesh has 75 wavevectors, and a listed mode's share of the heat is that of all its equivalent wavevectors together. The modes nearest Γ also stand for the longer waves that the mesh misses, so their shares, and those of the lowest frequencies, depend on the mesh. The four-phonon rates are sampled at random, so the lifetime and share of a mode that is scattered mostly that way can be far off.", "Tunnelling between branches is in the conductivity, and is left out of the shares of the heat and of the medians.", "An element's sites are numbered in the order in which the structure lists them.", "Wavevectors q are in the reciprocal axes of the conventional cell.", "The remaining notes are on the crystal's structure and ground state.", "The gap in r²SCAN is typically 20 to 30% too narrow, by our tests."], "caution": "Some of these results are doubtful; see the notes after them.", "values": {"conductivity_W_per_m_K": 0.65, "conductivity_by_axis_W_per_m_K": {"a": 0.53, "b": 0.63, "c": 0.79}, "isotopically_pure_conductivity_W_per_m_K": 0.65, "conductivity_in_100_nm_grains_W_per_m_K": 0.64, "conductivity_by_axis_within_one_100_nm_grain_W_per_m_K": {"a": 0.52, "b": 0.62, "c": 0.78}, "frequency_below_which_heat_is_carried_in_100_nm_grains_cm-1": {"50%": 45, "90%": 494}, "percent_of_heat_by_the_lowest_three_branches_in_100_nm_grains": 45, "lattice_thermal_diffusivity_mm2_per_s": 0.3, "isochoric_heat_capacity_MJ_per_m3_K": 2.18, "heat_carriers": {"median_free_path_nm": 1.3, "median_speed_km_per_s": 1.5, "median_lifetime_ps": 1.5, "percent_of_heat_capacity_that_carries_half_the_heat": 1.3}, "frequency_below_which_heat_is_carried_cm-1": {"50%": 42, "90%": 469}, "percent_of_heat_by_frequency_cm-1": {"0 to 100": 64, "100 to 200": 13, "200 to 300": 7, "300 to 400": 5, "400 to 500": 3, "500 to 600": 3, "600 to 700": 0, "700 to 800": 1, "over 800": 5}, "percent_of_heat_by_branch": {"1": 21, "2": 18, "3": 9, "4": 1, "5": 1, "6": 1, "7 to 192": 49}, "modes_that_carry_the_most_heat": [{"branch": 1, "at": "q = (0, 0, 1/5)", "equivalent_wavevectors": 2, "frequency_cm-1": 16, "speed_km_per_s": 2.3, "lifetime_ps": 7.7, "percent_of_heat": 4.0}, {"branch": 2, "at": "q = (0, 1/5, 1/5)", "equivalent_wavevectors": 4, "frequency_cm-1": 25, "speed_km_per_s": 2.3, "lifetime_ps": 3.5, "percent_of_heat": 3.4}, {"branch": 3, "at": "q = (0, 1/5, 0)", "equivalent_wavevectors": 2, "frequency_cm-1": 24, "speed_km_per_s": 2.9, "lifetime_ps": 3.5, "percent_of_heat": 3.1}, {"branch": 2, "at": "q = (0, 1/5, 0)", "equivalent_wavevectors": 2, "frequency_cm-1": 18, "speed_km_per_s": 2.2, "lifetime_ps": 6.0, "percent_of_heat": 3.0}, {"branch": 2, "at": "q = (1/3, 0, 0)", "equivalent_wavevectors": 2, "frequency_cm-1": 23, "speed_km_per_s": 2.2, "lifetime_ps": 4.1, "percent_of_heat": 2.8}, {"branch": 1, "at": "q = (0, 1/5, 0)", "equivalent_wavevectors": 2, "frequency_cm-1": 16, "speed_km_per_s": 1.9, "lifetime_ps": 7.3, "percent_of_heat": 2.8}, {"branch": 2, "at": "q = (0, 0, 1/5)", "equivalent_wavevectors": 2, "frequency_cm-1": 18, "speed_km_per_s": 2.4, "lifetime_ps": 4.3, "percent_of_heat": 2.5}, {"branch": 1, "at": "q = (0, 1/5, 1/5)", "equivalent_wavevectors": 4, "frequency_cm-1": 19, "speed_km_per_s": 1.8, "lifetime_ps": 4.3, "percent_of_heat": 2.5}], "heat_capacity_weighted_anharmonic_linewidth_percent_of_frequency": 7.6, "that_linewidth_without_four_phonon_scattering_percent": 4.2, "cubic_forces_at_classical_thermal_displacements_percent_of_harmonic": 19, "four_phonon_percent_of_heat_carrying_phonons_scattering": 32, "tunnelling_percent_of_conductivity": 74}, "structure": {"cell": {"a": 12.343, "b": 9.024, "c": 9.446, "beta": 94.89}, "sites": [["Cs", "4e", 0.0409, 0.1078, 0.24], ["Cs", "4e", 0.3549, 0.1218, 0.9968], ["Al", "4e", 0.3527, 0.6493, 0.8545], ["P", "4e", 0.1957, 0.7108, 0.5662], ["P", "4e", 0.2406, 0.0304, 0.5757], ["P", "4e", 0.4515, 0.5827, 0.1778], ["O", "4e", 0.0829, 0.6513, 0.5497], ["O", "4e", 0.1749, 0.161, 0.6079], ["O", "4e", 0.1823, 0.6163, 0.1205], ["O", "4e", 0.2522, 0.7205, 0.4294], ["O", "4e", 0.2687, 0.6353, 0.6824], ["O", "4e", 0.2723, 0.0146, 0.4255], ["O", "4e", 0.3515, 0.0362, 0.6782], ["O", "4e", 0.4361, 0.6899, 0.2978], ["O", "4e", 0.4437, 0.6531, 0.0323], ["O", "4e", 0.4483, 0.5089, 0.7828]], "relaxed_in": "r²SCAN", "starting_structure": "a measured one from the Crystallography Open Database"}, "ground_state": {"method": "r²SCAN", "program": "dft", "energy_above_hull_meV_per_atom": 0, "magnetic_order": "none"}, "notes_on_the_results": {"notes": ["The conductivity would be 17% higher without four-phonon scattering, and unchanged in the relaxation-time approximation.", "Our own correction for the longest sound waves, which phono3py's mesh samples poorly, gives 4% of the conductivity.", "The grains' walls are taken to scatter every phonon. The conductivity in grains includes 0.48 W/(m K) of tunnelling, which was calculated again with the walls' scattering added to the modes' widths. The values by axis within one grain include tunnelling.", "Tunnelling isn't calculated again for the mean values without four-phonon scattering and with one isotope of each element, but is held at 0.48 W/(m K).", "By the fitted force constants, the lowest optical mode at Γ is 36 cm⁻¹, with 53% of its kinetic energy on Cs (43% on Cs2 and 10% on Cs1), 36% on O (10% on O1) and 10% on P; and the lowest mode of the waves that double the cell, at q = (1/2, 0, 0), is 22 cm⁻¹, moving the atoms mostly along b, with 46% of its kinetic energy on Cs (37% on Cs2), 31% on O and 18% on P. Under 40 cm⁻¹ the fit can be off by tens of cm⁻¹, and can hide a weak instability. A mode can be low because its atoms are heavy, so these shares needn't show which atom is held most loosely.", "At 600 K its phonons are strongly damped. Heat then also shifts their frequencies, which is left out, and can change the value by a third or more.", "A separate calculation of its harmonic spectrum, by frozen waves, found no imaginary mode at its own wavevectors."]}, "run_times": {"this_property": ["Drawing of randomly displaced supercells: 12 s on 4 vCPUs (AMD EPYC).", "r²SCAN single point, 74 runs: from 9 s (192 atoms, 1 k-point) to 72 s (320 atoms, 4 k-points) on 16 vCPUs (AMD EPYC), summing to 31 min.", "r²SCAN DFPT permittivity and Born charges with their ground state (64 atoms, 12 k-points, further k-points of its own for the field's response): 45 s on 16 vCPUs (AMD EPYC).", "phono3py and FourPhonon, phonon Boltzmann transport with three-phonon scattering and randomly sampled four-phonon processes, after a fit of force constants to given forces (64 atoms, 75 three-phonon q-points): 28 min on 32 vCPUs (AMD EPYC).", "Together these used 23 vCPU-hours."]}}